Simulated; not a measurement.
{"formula": "CeBr3", "space_group": "P6_3/m", "property": "relaxed structure and formation energy", "method": {"name": "r²SCAN+U (U = 1 eV on Ce)", "program": "dft", "known_error": "On oxides and halides of Ce and uranium in our tests, it missed measured formation enthalpies by 0.04 eV per atom on average."}, "notes": ["A learned potential took the relaxation's first steps, and DFT finished it. No distortion of lower symmetry was looked for, except any that an order of spins or orbitals brings, so the crystal may be unstable against one.", "The hull is built from a list of measured and predicted phases of these elements, in the same method. Most of those were relaxed by a learned potential and then loosely by DFT, which in a few left the potential's cell as it was.", "The energies of the metals with a U, and of O₂, F₂ and Cl₂, each have a shift that is fitted to measured formation enthalpies.", "The formation energy is relative to Ce's fitted energy and solid Br₂.", "In our tests on UO₂, CeO₂ and CeF₃, the gap in r²SCAN+U was about 1 to 3 eV too narrow (against the measured gaps in Chen and Kaltsoyannis, J. Phys. Chem. C 126, 11426, 2022; Lukens et al., Chemical Science, 2023; and Itoh et al., Journal of Luminescence, 2009).", "r²SCAN+U can choose the wrong magnetic order, or give one to a crystal that really has none."], "caution": "Some of these results are doubtful; see the notes after them.", "structure": {"cell": {"a": 8.084, "c": 4.43}, "sites": [["Ce", "2c", "1/3", "2/3", 0.25], ["Br", "6h", 0.389, 0.0885, 0.25]], "relaxed_in": "r²SCAN+U (U = 1 eV on Ce)", "before_relaxation": {"source": "a calculated one from the Materials Project", "space_group": "P6_3/m", "cell": {"a": 8.087, "c": 4.4}, "sites": [["Ce", "2c", "1/3", "2/3", 0.25], ["Br", "6h", 0.3883, 0.0879, 0.25]]}}, "values": {"formation_energy_eV_per_atom": -2.246, "energy_above_hull_meV_per_atom": 0, "band_gap_eV": 1.93, "gap_is_direct": false, "least_direct_gap_eV": 1.96, "density_g_per_cm3": 5.03, "volume_Å3_per_atom": 31.34, "magnetic_order": "ferromagnetic", "kind_of_order_is_decided_in_this_method": false, "net_moment_μB_per_formula_unit": 1.0, "dimensions_of_bonding": 3, "is_polar": false, "nearest_neighbours_Å": {"Ce–Br": 3.07}, "neighbours": {"Ce": "9 Br (6 at 3.07 and 3 at 3.21 Å) [CeBr₉ tricapped trigonal prism]", "Br": "3 Ce (2 at 3.07 and 1 at 3.21 Å)"}, "lowest_mixture_of_other_formulas": [{"formula": "Ce2Br5", "space_group": "P2_1/m", "share_of_atoms": 0.583, "formation_energy_eV_per_atom": -2.192, "structure_is_from": "the Materials Project"}, {"formula": "CeBr4", "space_group": "C2/m", "share_of_atoms": 0.417, "formation_energy_eV_per_atom": -1.734, "structure_is_by_analogy": true}], "energy_above_that_mixture_meV_per_atom": -245}, "measured": ["The measured melting point is 1005 K (quoted by Rycerz, 2004).", "Measured: density 5.2 g/cm³ (single crystal, undoped).", "Measured: density 5.18 g/cm³ (hexagonal, 298 K).", "Measured: density 5.1 g/cm³ (single crystal).", "Measured: formation enthalpy -891.4 kJ/mol, or -2.31 eV/atom (298 K).", "Measured: formation enthalpy -882.82 kJ/mol (298.15 K).", "Measured: formation enthalpy -887 kJ/mol (hexagonal, 298 K).", "Measured on CeBr3 (P63/m): optical gap 3.6 eV (film, lowest absorption peak)."], "notes_on_the_results": {"notes": ["Another state ties with parallel spins, which are shown by convention.", "The lowest orders that were compared lie within 1 meV per magnetic atom of each other, so in this method the crystal would order only below about 10 K, if at all, unless other pairs of spins couple more strongly.", "Through its 9 Br, Ce shares faces with 2 Ce, and edges with 6 Ce.", "Another structure of this formula, one built by analogy with a form of NdBr₃, in space group Cmcm, lies 4 meV per atom above the crystal, which counts as a tie, and its volume is about 2% larger.", "The relaxed crystal is itself among the listed phases, one from the Materials Project, and the Materials Project or the COD lists a sample in its space group.", "The magnetic order is undecided, since the lowest states are too close to rank with confidence.", "The gap depends on the order: in r²SCAN+U and on the same k-points, another state, with opposed spins and no net moment, has a gap that is 0.09 eV wider.", "Occupations of the f shells' natural orbitals, out of 1 for each spin, with U = 1 eV on Ce: Ce, majority 1.00, 0.02 × 5, 0.01 and minority 0.02 × 3, 0.01 × 3, 0.00.", "The electrons with a U may settle in several states, and this is the lowest that a search found in this cell. The orbitals with a U have less symmetry than the starting structure, and the atoms were free to follow. The moment on Ce is the spin alone, without the orbital moment, which opposes the spin and is usually larger.", "The band gap is indirect, from Γ to H. Both edges of the gap belong to the majority spin. The least direct gap within one spin lies at Γ."]}, "run_times": {"relaxation_and_ground_state": ["r²SCAN+U single point, 9 runs: from 16 s (8 atoms, 45 k-points, spin-polarised, light settings) to 53 s (16 atoms, 3×3×3 k-mesh, spin-polarised, light settings) on 4 vCPUs (AMD EPYC), summing to 4.2 min.", "r²SCAN+U single point, 2 runs (16 atoms, 40 k-points, spin-polarised, light settings): 34 s each on 16 vCPUs (AMD EPYC).", "r²SCAN+U search for the lowest filling of the orbitals, 2 runs (8 atoms, 16 k-points, spin-polarised, light settings): 12 to 36 s each on 4 vCPUs (AMD EPYC).", "r²SCAN+U relaxation, 2 runs (8 atoms, 45 k-points, spin-polarised, 6 steps): 80 s to 1.7 min each on 4 vCPUs (AMD EPYC).", "r²SCAN+U relaxation, 3 runs (spin-polarised, 2 steps): from 54 s (8 atoms, 250 k-points) to 85 s (16 atoms, 5×5×5 k-mesh) on 16 vCPUs (AMD EPYC), summing to 3.3 min.", "r²SCAN+U single point with band energies, 2 runs (8 atoms, 250 k-points, spin-polarised): 39 s (bands at 58 k-points) and 42 s (bands at 18 k-points) on 16 vCPUs (AMD EPYC).", "Together these used 2.1 vCPU-hours."]}}